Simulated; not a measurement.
{"material": "rutile TiO₂ with 4 Hf for Ti in 8 formula units, with its cations in a quasi-random order, stress-free", "wanted": "its permittivity, soft modes and gap, as a capacitor's dielectric", "series": ["rutile TiO₂ with 4 M for Ti in 8 formula units, with its cations in a quasi-random order, stress-free: M changes", "rutile TiO₂ with n times 1 Hf for Ti, with its cations in a quasi-random order, stress-free: the share changes"], "method": "Plane-wave PAW DFT in VASP 6.6.1 (a patched build, r10 and r13), at 0 K and without spin, in a neutral periodic cell, Ti₄Hf₄O₁₆. It has a cutoff of 600 eV, mostly the GW potentials, a correction for Pulay stress, and 16 k-points, moved a quarter of a step off Γ. Its cations' order is the one in that cell whose pair correlations are nearest to a random alloy's. The learned potential PET-MAD searched for distortions from 34 shaken starts, and PBEsol relaxed its lowest minimum. As the cell repeats, its added Hf atoms form an endless network of sites under 4.7 Å apart. Each functional relaxed the atoms and the lattice itself, and went on downhill wherever a vibration at Γ was unstable, alone or with a strain, whose stiffness was taken from the learned potential. So only distortions with this cell's period were tried. Force constants are by central differences: along all 69 directions in PBEsol, and along the soft and polar ones (10 in r²SCAN+rVV10 and 12 in the LDA) in the others, with PBEsol's between the rest. Optical permittivities and Born charges are by perturbation theory, which VASP doesn't have for meta-GGAs. So each permittivity that is labelled r²SCAN+rVV10 has that functional's structure and forces, but PBEsol's optical part and Born charges on that structure. For fields of 1 MV/cm, the atoms are relaxed at fixed strain under the field's forces on their zero-field Born charges, with the symmetry that the field leaves. Gaps are on a finer mesh through Γ. A hybrid's is for the r²SCAN+rVV10 structure, as PBEsol's gap there plus the hybrid's change from it on a coarse mesh. The dielectric-dependent hybrid is PBE0 with its share of exact exchange set to 1 over PBEsol's mean optical permittivity there.", "definitions": "Permittivities are relative and at fixed strain, for one domain with classical ions at 0 K, and have no part from moving walls, hopping defects or carriers. a, b and c are the conventional axes of the ideal rutile structure, as this cell deforms them. Where it shears them, values along a, b and c are along the three perpendicular directions that lie nearest to them. A mean is a third of the trace. A numerical range is for every force constant being 0.1 eV/Å² stiffer or softer, and a permittivity is given as over a value where a direction that carries a dipole is too flat to resolve. The permittivity between two fields is the change in electric displacement over the change in field, each applied to the relaxed cell. An axis's soft mode is the lowest transverse vibration that gives at least a tenth of the ions' permittivity along it, or else the one that gives most. Where several give about a tenth, a slight change in the forces can change which that is. A negative frequency is an imaginary one. A polar distortion is one that allows a polarisation which the ions on their ideal sites wouldn't, and may be only a dopant's off-centring. Shifts are from the nearest ideal sites, less the anions' mean shift. Their polarisation has no part from the electrons, and includes that of the atoms that move around a dopant or vacancy, which isn't ferroelectricity. Space groups hold within 0.012 Å, and coordinations are Hoppe's effective ones. A cell's framework is the bonds of the cations on Ti's sites, up to 1.3 times each one's mean length. The cell counts as its phase while it keeps most of the ideal framework's bonds, gains few others, and keeps roughly its shape, so it may be tilted, distorted, or rebuilt around a dopant.", "known_errors": ["Against measurements, where the first method is judged by marks that were set beforehand. In these checks alone, a cell with any polar distortion counts as having a 1/ε of 0, since none of the measured crystals is ferroelectric.", "1/ε of rutile, anatase, SnO₂ and GeO₂ at room temperature, in r²SCAN+rVV10, PBEsol and the LDA: 7 values are off by a mean 27%, 31% and 21%, or with signs −23%, −31% and −19% (mark 20%). That misses.", "1/ε of rutile, titanates and BaZrO₃ under 50 K, in r²SCAN+rVV10, PBEsol and the LDA: 6 values are off by a mean 32%, 49% and 31%, or with signs −27%, −49% and −2.7% (mark 20%). That misses.", "1/ε between undoped oxides or their axes, in r²SCAN+rVV10, PBEsol and the LDA: 20 changes are off by 23%, 24% and 26% of their mean size (mark 50%); the sign is right in 20, 20 and 20 of 20 (mark 80%). That passes. Scored again afterwards, with each polar cell's own permittivity: 20 changes are off by 24%, 26% and 26% of their mean size; the sign is right in 20, 19 and 20 of 20.", "1/ε with doping or alloying, in rutile, perovskites and MgO, where Al in rutile has only a sign, in r²SCAN+rVV10, PBEsol and the LDA: 7 changes are off by 132%, 122% and 136% of their mean size (mark 50%); the sign is right in 8, 5 and 7 of 10 (mark 80%). That misses. Scored again afterwards, with each polar cell's own permittivity: 7 changes are off by 62%, 72% and 63% of their mean size; the sign is right in 8, 6 and 7 of 10.", "SrTiO₃'s permittivity between ±1 MV/cm at room temperature, from a fit that is probably extrapolated, and which of two directions in rutile a field lowers more, in r²SCAN+rVV10, PBEsol and the LDA: 1 value is off by 39%, 54% and 17%, or with signs 39%, 54% and 17% (mark 30%); the sign is right in 1, 1 and 1 of 1 (mark 100%). That misses.", "Undoped oxides' soft modes at room temperature, in r²SCAN+rVV10, PBEsol and the LDA: 11 values are off by a mean 17%, 27% and 15%, or with signs −14%, −27% and −9% (mark 15%). That misses.", "Undoped oxides' lattice constants at room temperature, in r²SCAN+rVV10, PBEsol and the LDA: 12 values are off by a mean 0.2%, 0.3% and 1.2%, or with signs −0.2%, −0.3% and −1.2% (mark 0.5%). That passes.", "Undoped oxides' optical permittivity, which for the first method is PBEsol's on its structure, in r²SCAN+rVV10, PBEsol and the LDA: 7 values are off by a mean 15%, 16% and 15%, or with signs 15%, 16% and 15% (mark 10%). That misses.", "Undoped oxides' gaps, mostly optical ones, in HSE06, the dielectric-dependent hybrid, r²SCAN+rVV10, PBEsol and the LDA: 18 values are off by a mean 8%, 6%, 29%, 42% and 40%, or with signs −2.6%, 3.0%, −29%, −42% and −40% (mark 10%); 11 changes are off by 38%, 20%, 38%, 48% and 43% of their mean size (mark 50%); the sign is right in 10, 11, 10, 9 and 10 of 11 (mark 80%). That passes.", "Undoped rutile TiO₂ is much too soft here. Its permittivity in r²SCAN+rVV10 is about 270 along a and 440 along c, against a measured 90 and 167 at room temperature, and 115 and 251 at 4 K (Samara and Peercy). So it probably turns polar too readily with strain or dopants. In PBEsol even the stress-free crystal distorts, by its vibration at (½, ½, ¼), which the real one doesn't.", "A ferroelectric cell's permittivity is that of one frozen domain. So a dopant or strain that makes it more polar can lower it here, and yet raise it at room temperature, by bringing the Curie point nearer. No such permittivity has a check against measurements.", "A finer k-mesh moved a soft mode's force constant by up to 0.1 eV/Å² in rutile, anatase and SrTiO₃, which is about 3% of a permittivity of 100, and 30% of one of 1,000. Equivalent axes can differ by as much. Four cases were repeated whole on finer meshes, which moved their gaps by under 1%.", "In the first 63 repeats in Quantum ESPRESSO, with other potentials, PBEsol's 1/ε differed by a median 3%. Soft crystals differed more: KTaO₃'s permittivity was about 330 here and 2,500 there, and BaO's 109 and 75.", "A doped cell is one arrangement, and not an average over them. So the arrangement, and the cell's shape, can decide the sign of a change, and of a trend with the share.", "The learned potential slightly favours polar forms. Of the first 135 cells that were searched again from another seed, two ended lower, by 1 and 4 meV per formula unit. "], "doubts": ["Some of these results are doubtful; see the notes after them."], "static_permittivity_along_a_b_c": {"r²SCAN+rVV10": [51.9, 51.9, 102], "PBEsol": [58.3, 58.3, 121], "LDA": [51.7, 51.7, 94.5]}, "mean_static_permittivity": {"r²SCAN+rVV10": 68.5, "PBEsol": 79.3, "LDA": 66.0}, "principal_static_permittivities": {"r²SCAN+rVV10": [35.3, 68.1, 102], "PBEsol": [36.5, 79.7, 122], "LDA": [38.1, 65.2, 94.7]}, "optical_permittivity_along_a_b_c": {"PBEsol on the r²SCAN+rVV10 structure": [5.67, 5.67, 6.59], "PBEsol": [5.62, 5.62, 6.56], "LDA": [5.73, 5.73, 6.65]}, "along c (the most polarisable axis in PBEsol)": {"static_permittivity's_numerical_range": {"r²SCAN+rVV10": [97.3, 107], "PBEsol": [115, 129], "LDA": [91.0, 98.4]}, "permittivity_between_fields_of_±1_MV_per_cm": {"r²SCAN+rVV10": 99.1, "PBEsol": 117, "LDA": 93.2}, "polarisation_gained_in_each_field_uC_per_cm2": {"r²SCAN+rVV10": [9.14, 8.23], "PBEsol": [11.33, 9.23], "LDA": [8.53, 7.8]}, "energy_stored_in_each_field_J_per_cm3": {"r²SCAN+rVV10": [4.54, 3.98], "PBEsol": [5.67, 4.37], "LDA": [4.28, 3.81]}}, "soft_mode_along_a_b_c_per_cm": {"r²SCAN+rVV10": [180, 180, 82], "PBEsol": [168, 168, 74], "LDA": [181, 181, 81]}, "its_share_of_the_ions'_permittivity": {"r²SCAN+rVV10": [0.46, 0.46, 0.44], "PBEsol": [0.47, 0.47, 0.46], "LDA": [0.47, 0.47, 0.28]}, "the_cell's_lowest_and_highest_optical_vibration_per_cm": {"PBEsol": [58, 808]}, "gap_eV": {"r²SCAN+rVV10": 2.78, "PBEsol": 2.4, "LDA": 2.37, "HSE06": 3.99, "dielectric-dependent hybrid": 3.94}, "dielectric-dependent_hybrid's_share_of_exact_exchange": 0.167, "space_group": {"r²SCAN+rVV10": "Cm, with a polar distortion", "PBEsol": "Cm, with a polar distortion", "LDA": "Cm, with a polar distortion"}, "a_b_c_A": {"r²SCAN+rVV10": [4.715, 4.715, 3.09], "PBEsol": [4.724, 4.724, 3.083], "LDA": [4.683, 4.683, 3.062]}, "angles_deg": {"r²SCAN+rVV10": [90.0, 90.0, 89.3], "PBEsol": [90.0, 90.0, 89.2], "LDA": [90.0, 90.0, 89.4]}, "volume_per_formula_unit_A3": {"r²SCAN+rVV10": 34.34, "PBEsol": 34.4, "LDA": 33.57}, "mean_polar_shift_of_Ti_along_a_b_c_A": {"r²SCAN+rVV10": [0.065, 0.065, -0.012], "PBEsol": [0.071, 0.071, -0.015], "LDA": [0.062, 0.062, -0.009]}, "polarisation_of_the_ions'_shifts_by_formal_charges_uC_per_cm2": {"r²SCAN+rVV10": 8.7, "PBEsol": 9.5, "LDA": 8.2}, "what_explains_them_in_r²SCAN+rVV10": {"by_element": {"Ti": {"mean_bond_A": 1.958, "shortest_bond_A": 1.847, "coordination": 5.7, "largest_shift_A": 0.21, "mean_PBEsol_born_charge_along_a_b_c_e": [5.6, 5.6, 6.93]}, "Hf": {"mean_bond_A": 2.07, "shortest_bond_A": 2.038, "coordination": 6.0, "largest_shift_A": 0.07, "mean_PBEsol_born_charge_along_a_b_c_e": [5.7, 5.7, 6.62]}, "O": {"largest_shift_A": 0.11, "mean_PBEsol_born_charge_along_a_b_c_e": [-2.82, -2.82, -3.39]}}, "framework's_bonds": {"ideal": 48, "lost": 0, "new": 0}, "valence_edge": {"over_the_mean_potential_at_the_oxygen_cores_eV": 122.48, "elements'_shares": {"O": 0.99}}, "conduction_edge": {"over_the_mean_potential_at_the_oxygen_cores_eV": 125.25, "elements'_shares": {"Ti": 0.86, "Hf": 0.08, "O": 0.06}}}, "changes": {"from": "rutile TiO₂, stress-free", "1000 over the mean static permittivity": {"r²SCAN+rVV10": 11.5, "PBEsol": 10.5, "LDA": 11.1, "methods_agree_on_the_sign": "yes"}, "the permittivity between fields of ±1 MV/cm along the most polarisable axis": {"r²SCAN+rVV10": -204.9, "PBEsol": -298.0, "LDA": -178.8, "methods_agree_on_the_sign": "yes"}, "the gap, in eV": {"r²SCAN+rVV10": 0.57, "PBEsol": 0.53, "LDA": 0.53, "HSE06": 0.59, "dielectric-dependent hybrid": 0.94, "methods_agree_on_the_sign": "yes"}}, "wholly_in_r²SCAN+rVV10": {"method": "The same structure and force constants, with r²SCAN+rVV10's own optical permittivity and Born charges, from finite fields on a k-mesh of their own. In tests in PBEsol, such meshes made the optical permittivity 2 to 3% too low.", "static_permittivity_along_a_b_c": [50.1, 50.1, 96.6], "optical_permittivity_along_a_b_c": [5.0, 5.0, 5.84]}, "r²SCAN+rVV10_structure": {"cell_A": [[4.745, 4.745, 0.003], [4.685, -4.685, 0.0], [-4.717, -0.032, -6.181]], "fractional_positions": {"Ti": "0.3635 0.8743 0.7486; 0.1426 0.6257 0.2515; 0.8899 0.3793 0.7585; 0.5279 0.4986 0.9971", "Hf": "0.2565 0.2553 0.5106; 0.6193 0.1242 0.2485; 0.9908 0.9991 0.9983; 0.7496 0.7470 0.4941", "O": "0.3825 0.1841 0.7669; 0.3825 0.5828 0.7669; 0.0637 0.7513 0.5026; 0.4356 0.7481 0.4963; 0.1235 0.3301 0.2532; 0.1235 0.9231 0.2532; 0.1858 0.5020 0.0039; 0.8705 0.0783 0.7460; 0.8705 0.6677 0.7460; 0.5624 0.2558 0.5115; 0.9462 0.2565 0.5130; 0.6166 0.4249 0.2326; 0.2949 0.9916 0.9831; 0.6802 0.9921 0.9842; 0.6166 0.8077 0.2326; 0.8051 0.5005 0.0009"}}, "notes_on_the_results": {"doubts": ["In r²SCAN+rVV10, PBEsol and the LDA the cell is polar, so its permittivity may be a frozen ferroelectric's, and far from that at room temperature."]}, "run_times": ["a search with the learned potential PET-MAD, 5 runs (24 atoms): 52 to 213 s each on 16 vCPUs (AMD EPYC, Intel Xeon).", "PBEsol relaxation in VASP, 12 runs (24 atoms): 104 to 462 s each on 16 vCPUs (AMD EPYC, Intel Xeon).", "PBEsol forces on displaced atoms in VASP, 11 runs (24 atoms): 666 to 1,671 s each on 16 vCPUs (AMD EPYC, Intel Xeon).", "r²SCAN+rVV10 relaxation in VASP, 7 runs (24 atoms): 325 to 1,300 s each on 16 vCPUs (AMD EPYC, Intel Xeon).", "PBEsol permittivity and Born charges by perturbation theory in VASP, 3 runs (24 atoms): 551 to 1,535 s each on 16 vCPUs (AMD EPYC, Intel Xeon).", "r²SCAN+rVV10 forces on displaced atoms in VASP, 7 runs (24 atoms): 484 to 1,414 s each on 16 vCPUs (AMD EPYC, Intel Xeon).", "LDA relaxation in VASP, 7 runs (24 atoms): 65 to 1,242 s each on 16 vCPUs (AMD EPYC, Intel Xeon).", "LDA forces on displaced atoms in VASP, 6 runs (24 atoms): 205 to 1,031 s each on 16 vCPUs (AMD EPYC, Intel Xeon).", "r²SCAN+rVV10 relaxation under constant forces in VASP, 2 runs (24 atoms): 1,435 to 1,538 s each on 16 vCPUs (AMD EPYC, Intel Xeon).", "r²SCAN+rVV10 levels on a fine mesh in VASP (24 atoms): 439 s on 16 vCPUs (Intel Xeon).", "PBEsol relaxation under constant forces in VASP, 2 runs (24 atoms): 462 to 465 s each on 16 vCPUs (AMD EPYC).", "PBEsol levels on a fine mesh in VASP, 6 runs (24 atoms): 169 to 625 s each on 16 vCPUs (AMD EPYC, Intel Xeon).", "LDA permittivity and Born charges by perturbation theory in VASP (24 atoms): 1,797 s on 16 vCPUs (AMD EPYC).", "LDA relaxation under constant forces in VASP, 2 runs (24 atoms): 297 to 328 s each on 16 vCPUs (AMD EPYC).", "LDA levels on a fine mesh in VASP (24 atoms): 178 s on 16 vCPUs (Intel Xeon).", "HSE06 single point in VASP, 5 runs (24 atoms): 798 to 1,022 s each on 32 vCPUs (AMD EPYC, Intel Xeon).", "dielectric-dependent hybrid single point in VASP (24 atoms): 958 s on 32 vCPUs (AMD EPYC).", "r²SCAN+rVV10 permittivity and Born charges in finite fields in VASP (24 atoms): 1,462 s on 32 vCPUs (AMD EPYC)."]}